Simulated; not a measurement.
{"formula": "CaHfF6", "space_group": "Cmme", "property": "relaxed structure and formation energy", "method": {"name": "r²SCAN", "program": "dft", "known_error": "On oxides and halides in our tests, it missed measured formation enthalpies by 0.07 eV per atom and volumes by 1% on average. Its competing phases and elements may have used any of our builds. Put on one zero, their energies agreed within 0.13 meV per atom in nine of ten, but about one magnetic run in fifty ended in another state."}, "notes": ["A learned potential took the relaxation's first steps, and DFT finished it. No distortion of lower symmetry was looked for, except any that an order of spins or orbitals brings, so the crystal may be unstable against one.", "The values with spin–orbit coupling rest on a further run, with no atom moved. All the others leave it out.", "The hull is built from a list of measured and predicted phases of these elements, in the same method. Most of those were relaxed by a learned potential and then loosely by DFT, which in a few left the potential's cell as it was.", "In our tests the cohesive energies of 22 transition metals missed by 0.4 eV per atom on average, and a compound carries its elements' errors in proportion.", "A label such as F1 counts that element's sites, in the structure's order.", "The formation energy is relative to fcc Ca, hcp Hf and F₂ molecules.", "The gap of a halide in r²SCAN is typically 25 to 35% too narrow, by our tests."], "structure": {"cell": {"a": 7.453, "b": 10.535, "c": 5.16}, "sites": [["Ca", "4g", 0, 0.25, 0.469], ["Hf", "4a", 0.25, 0, 0], ["F", "8m", 0, 0.0834, 0.1585], ["F", "16o", 0.1822, 0.1288, 0.7301]], "relaxed_in": "r²SCAN", "before_relaxation": {"source": "a calculated one from the Open Quantum Materials Database", "space_group": "Cmme", "cell": {"a": 7.306, "b": 10.441, "c": 4.996}, "sites": [["Ca", "4g", 0, 0.25, 0.459], ["Hf", "4a", 0.25, 0, 0], ["F", "8m", 0, 0.0809, 0.1677], ["F", "16o", 0.1818, 0.1316, 0.7288]]}}, "values": {"formation_energy_eV_per_atom": -4.151, "energy_above_hull_meV_per_atom": 13, "cohesive_energy_eV_per_atom": 5.87, "band_gap_eV": 7.94, "gap_is_direct": true, "least_direct_gap_eV": 7.94, "density_g_per_cm3": 5.45, "volume_Å3_per_atom": 12.66, "magnetic_order": "none", "formation_energy_with_spin_orbit_eV_per_atom": -4.148, "band_gap_with_spin_orbit_eV": 7.9, "least_direct_gap_with_spin_orbit_eV": 7.9, "dimensions_of_bonding": 3, "is_polar": false, "nearest_neighbours_Å": {"Hf–F": 2.01, "Ca–F": 2.3}, "neighbours": {"Ca": "10 F (4 at 2.30, 2 at 2.38 and 4 at 2.88 Å)", "Hf": "8 F (4 at 2.01 and 4 at 2.22 Å) [distorted HfF₈ triangular dodecahedron]", "F1": "2 Hf at 2.22 Å and 1 Ca at 2.38 Å", "F2": "1 Hf at 2.01 Å and 2 Ca at 2.30 and 2.88 Å"}, "shortest_distances_of_other_pairs_Å": {"Hf–Hf": 3.73, "Ca–Ca": 3.74}, "lowest_mixture_of_other_formulas": [{"formula": "Ca5Hf3F22", "space_group": "P2_12_12", "share_of_atoms": 0.75, "formation_energy_eV_per_atom": -4.193, "structure_is_by_analogy": true}, {"formula": "HfF4", "space_group": "P4_2/m", "share_of_atoms": 0.25, "formation_energy_eV_per_atom": -4.076, "structure_is_by_analogy": true}], "energy_above_that_mixture_meV_per_atom": 13}, "notes_on_the_results": {"notes": ["Through its 10 F, Ca shares faces with 2 Ca, edges with 4 Hf, and corners with 4 Hf. Through its 8 F, Hf shares edges with 4 Ca and 2 Hf, and corners with 4 Ca.", "Another structure of this formula, one from our own calculations in space group P4_2/m, lies 7 meV per atom below the crystal. That structure has a formation energy of −4.158 eV per atom and 12.6 Å³ per atom, and is listed with 16 atoms in its primitive cell. On its own mesh of k-points, that structure's gap is 8.1 eV in r²SCAN.", "The HfF₄ in the mixture lies 6 meV per atom below a measured form, which is in space group C2/c (COD 1539700).", "No moments survive from a start with parallel spins.", "The band gap is direct, at the zone-boundary point k = (0, 1, 0). Here k is in the reciprocal axes of the conventional cell."]}, "run_times": {"relaxation_and_ground_state": ["The learned potential PET-MAD, first guess at the structure, which DFT may not use (16 atoms): 12 s on 4 vCPUs (AMD EPYC).", "r²SCAN single point, 3 runs (16 atoms): from 6 s (36 k-points) to 19 s (54 k-points, spin-polarised) on 4 vCPUs (AMD EPYC), summing to 39 s.", "r²SCAN relaxation (16 atoms, 54 k-points, 4 steps): 19 s on 4 vCPUs (AMD EPYC).", "r²SCAN single point with band energies (16 atoms, 54 k-points, bands at 70 k-points): 9 s on 16 vCPUs (AMD EPYC).", "r²SCAN single point with band energies (16 atoms, 54 k-points, bands at 4 k-points): 7 s on 4 vCPUs (AMD EPYC).", "r²SCAN+SOC single point with band energies (16 atoms, 36 k-points, bands at 11 k-points): 11 s on 16 vCPUs (AMD EPYC).", "Together these used 10 vCPU-minutes."]}}